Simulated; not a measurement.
{"subject": "3C-SiC with N on 3.7% of the Si sites (1.8×10²¹ cm⁻³)", "series": ["Dopants on 3.7% of the Si sites of 3C-SiC (1.8×10²¹ cm⁻³)", "N on Si in 3C-SiC"], "host": {"name": "3C-SiC", "space_group": "F-43m", "conventional_vectors_ang": {"a": [4.357, 0.0, 0.0], "b": [0.0, 0.0, 4.357], "c": [0.0, -4.357, 0.0]}, "about": "Its lattice was relaxed beforehand in our DFT code, with r²SCAN.", "conduction_edge_at": "X", "valence_edge_at": "Γ"}, "cell": {"about": "One neutral dopant in a periodic cell with the undoped lattice, so the dopants form an ordered array, all of them substitutional, with no pairs, clusters or compensating defects. It doesn't show whether so much can be dissolved, or how much of it would be active in a real sample. In particular, one neutral dopant can't form a negative DX centre by taking another's electron.", "formula": "Si26C27N", "nearest_dopants_apart_ang": 9.2, "vectors_ang": [[0.0, 6.535, 6.535], [6.535, 0.0, 6.535], [6.535, 6.535, 0.0]]}, "structure": {"method": "r²SCAN in VASP 6.6.1 (our patched build), on a k-mesh of 3×3×3, through Γ, with our own optimiser. PBEsol first relaxed 6 starts with no symmetry in a cell of 64 atoms: the dopant on its site, with its neighbours moved out or in, with a bond broken in either of two ways, and shaken. r²SCAN then relaxed the lowest few there, each with the symmetry that it nearly had, and the best once more with no symmetry and a bond stretched. The lowest, and up to three others that might be lower at this concentration, were then relaxed in this cell. A form with less symmetry is taken only if it's lower by about 0.03 eV. In r²SCAN, a dopant whose valence differs from the replaced atom's began with a moment, and unless one is given lost it, or was lower without it. A hybrid's own relaxation, which wasn't run, might trap a carrier that this leaves free.", "site": "Si site, beside 4 C", "point_group": "3m", "keeps_the_site's_symmetry": false, "dopant's_move_ang": 0.31, "bonds_ang": ["C 1.613", "C 1.613", "C 1.613", "C 2.413"], "moment_bohr_magnetons": 1.0, "the_replaced_atom's_bonds_ang": ["C 1.887", "C 1.887", "C 1.887", "C 1.887"], "atoms_near_the_dopant_ang": ["N 0.000 0.000 0.000", "C 1.089 0.841 0.841", "C -0.841 -1.089 0.841", "C -0.841 0.841 -1.089", "C 1.393 -1.393 -1.393", "Si 0.140 2.001 2.001", "Si -2.001 -0.140 2.001", "Si -2.001 2.001 -0.140", "Si 2.315 1.969 -0.200", "Si -1.969 -2.315 -0.200", "Si 2.315 -0.200 1.969", "Si 0.200 -2.315 1.969", "Si -1.969 -0.200 -2.315", "Si 0.200 1.969 -2.315", "Si 0.198 -2.370 -2.370", "Si 2.370 -0.198 -2.370", "Si 2.370 -2.370 -0.198", "C -0.929 0.929 3.111", "C -0.929 3.111 0.929", "C -3.111 0.929 0.929", "C 1.261 -1.261 3.099", "C 1.261 3.099 -1.261", "C -3.099 -1.261 -1.261", "C 3.435 0.906 -1.268", "C -0.906 -3.435 -1.268", "C 3.435 -1.268 0.906", "C 1.268 -3.435 0.906", "C -0.906 -1.268 -3.435", "C 1.268 0.906 -3.435", "Si 0.168 -0.168 4.185", "Si 0.168 4.185 -0.168", "Si -4.185 -0.168 -0.168"], "other_forms": [{"energy_over_it_eV": 0.3, "site": "Si site, beside 4 C", "point_group": "-43m", "keeps_the_site's_symmetry": true, "dopant's_move_ang": 0.0, "bonds_ang": ["C 1.785", "C 1.785", "C 1.785", "C 1.785"]}]}, "lattice_strain": {"method": "r²SCAN in VASP 6.6.1 (our patched build): the doped cell's stress, less the undoped cell's and corrected for the plane waves' cutoff and the forces left on its atoms, over the host's stiffness. This is the strain that would free the cell, to first order, averaged over the dopant's orientations. It includes the free carriers' own effect. The bands below are at the undoped lattice, and the gap's further change is the undoped host's under this strain, in r²SCAN.", "known_error": "Against measured lattices, for 17 dopants in Si, Ge, diamond, GaAs, GaSb and two oxides, the median error in the strain over the dopants' density was 0.25 Å³, or 9%, with every sign right, which passed our check. In those oxides, Nb's in SrTiO₃ was 1% too large, and Sn's in In₂O₃ 37% too small. It has no layered host.", "mean_linear_strain_percent": -0.306, "linear_strain_over_the_dopants'_density_ang3": -1.71, "gap's_further_change_eV": -0.006}, "bands": {"method": "Each method is a self-consistent run in VASP 6.6.1 (our patched build) on the structure above, with a Gaussian smearing of 0.08 eV and no spin–orbit coupling. Our own script unfolds its orbitals by projecting them on the host's Bloch states. A doped cell's band edge is where most of the weight of the host's edge state has gone, so the dopant's own states may lie in the gap beyond it. Where the dopant splits degenerate states, an edge or valley is the mean of those that fold onto one k-point of the cell. Changes are from the same cell with no dopant, and an edge's own shift is against the mean potential at the cores of the host's atoms beyond the dopant's neighbours. A share on an atom is that of the weight within all the atoms' spheres. Carriers count as free where over half of their orbital (or 35%, if that gives a whole number of them) lies on the host's few states nearest the edge, or nearly all on its nearest dozen, and the edge itself holds some. Two filled orbitals that share one such state evenly count as one. The plane waves reach 430 eV, with the PAW files C_GW, N_GW and Si_GW. Levels are from the doped cell's valence edge, and their ranges are over the k-points that were run. The dopant's own are the states with over a quarter of their weight on it, within the energies that were looked at. For these levels, an edge that isn't well defined is taken as the undoped cell's, aligned by the potential at the cores, or, in a cell with no free carriers or partly filled band, as its lowest empty level, if that is higher.", "known_error": "Which of a dopant's carriers are bound, and its own levels, weren't checked against measurements, and one dopant in a cell can't be a mixture of charge states. Mo on 6.25% of In₂O₃'s In sites has no free electrons here in HSE06, though measured Mo-doped films have 2 to 5×10²⁰ cm⁻³. In our tests on F in ZnO and Al in Si, a cutoff of 620 eV with finer grids moved the meta-GGAs' change of gap, Fermi level and mass by at most 1%. For Al in 54 atoms of Si, a finer k-mesh moved HSE06's by 3%, 1% and under 1%. The array's shape matters. For 147 dopants in two shapes of cell, scaled to one concentration, r²SCAN's change of gap differed by a median of 0.012 eV (28% of it), and for one in ten by over 0.04 eV, or more than its own size.", "HSE06, a screened hybrid": {"k_mesh": "2×2×2, through Γ", "spin": "It was started with a moment, and the array's moments are all parallel. An edge's level is the two spins' mean.", "outcome": "It gives no free carriers.", "moment_bohr_magnetons": {"cell": 1.0, "in_the_dopant's_sphere": 0.21, "in_its_neighbours'": 0.29}, "undoped_gap_eV": 2.224, "conduction_edge": {"shift_eV": 0.145, "weight_kept_percent": 88, "on_the_dopant_percent": 3.8, "split_in_the_majority_spin_between": [{"shift_eV": -1.14, "weight_percent": 8}, {"shift_eV": 0.198, "weight_percent": 88}], "minority_spin_over_majority_eV": -0.106}, "valence_edge": {"note": "It isn't well defined, since the dopant spreads its weight over levels that lie well apart.", "split_in_the_majority_spin_between": [{"shift_eV": -0.03, "weight_percent": 64}, {"shift_eV": 0.183, "weight_percent": 18}, {"shift_eV": 0.544, "weight_percent": 9}]}, "gap_between_the_cell's_filled_and_empty_bands_at_the_k_points_run_eV": 0.827, "impurity_bands_in_the_gap": [{"spin": "minority", "range_at_its_few_k_points_eV": [-0.32, 0.74], "on_the_dopant_percent": 19, "on_its_neighbours_percent": 24, "can_hold_electrons": 1}, {"spin": "majority", "range_at_its_few_k_points_eV": [0.54, 1.3], "on_the_dopant_percent": 34, "on_its_neighbours_percent": 33, "can_hold_electrons": 1}], "dopant's_own_levels": [{"shell": "p", "spin": "majority", "range_at_its_few_k_points_eV": [0.86, 1.3], "on_the_dopant_percent": 35}], "energies_looked_at_eV": [-1.0, 5.9], "notes": ["Its k-mesh is too coarse to give a wide band's mean level or filling, and may part one such band into several entries."]}, "r²SCAN, a meta-GGA": {"k_mesh": "6×6×6, through Γ", "spin": "It was started with a moment, and the array's moments are all parallel. An edge's level is the two spins' mean.", "outcome": "It gives no free carriers.", "moment_bohr_magnetons": {"cell": 1.0, "in_the_dopant's_sphere": 0.22, "in_its_neighbours'": 0.29}, "undoped_gap_eV": 1.72, "conduction_edge": {"shift_eV": 0.139, "weight_kept_percent": 81, "on_the_dopant_percent": 6.2, "split_in_the_majority_spin_between": [{"shift_eV": -0.619, "weight_percent": 14}, {"shift_eV": 0.205, "weight_percent": 81}], "minority_spin_over_majority_eV": -0.132}, "valence_edge": {"note": "It isn't well defined, since the dopant spreads its weight over levels that lie well apart.", "split_in_the_majority_spin_between": [{"shift_eV": -0.027, "weight_percent": 64}, {"shift_eV": 0.19, "weight_percent": 18}, {"shift_eV": 0.599, "weight_percent": 9}]}, "gap_between_the_cell's_filled_and_empty_bands_at_the_k_points_run_eV": 0.173, "impurity_bands_in_the_gap": [{"spin": "minority", "mean_eV": 0.3, "range_eV": [-0.3, 0.69], "filled_percent": 100, "on_the_dopant_percent": 20, "on_its_neighbours_percent": 26, "can_hold_electrons": 1}, {"spin": "majority", "mean_eV": 1.01, "range_eV": [0.6, 1.33], "filled_percent": 100, "on_the_dopant_percent": 36, "on_its_neighbours_percent": 33, "can_hold_electrons": 1}], "dopant's_own_levels": [{"shell": "p", "lies": "in the gap", "spin": "majority", "mean_eV": 1.01, "range_eV": [0.6, 1.33], "filled_percent": 100, "on_the_dopant_percent": 36}], "energies_looked_at_eV": [-1.0, 5.4]}, "TASK, a meta-GGA made for band gaps": {"k_mesh": "6×6×6, through Γ", "spin": "It was started with a moment, and the array's moments are all parallel. An edge's level is the two spins' mean.", "outcome": "It gives no free carriers.", "moment_bohr_magnetons": {"cell": 1.0, "in_the_dopant's_sphere": 0.26, "in_its_neighbours'": 0.28}, "undoped_gap_eV": 1.99, "conduction_edge": {"shift_eV": 0.124, "weight_kept_percent": 84, "on_the_dopant_percent": 7.1, "split_in_the_majority_spin_between": [{"shift_eV": -0.786, "weight_percent": 11}, {"shift_eV": 0.204, "weight_percent": 84}], "minority_spin_over_majority_eV": -0.16}, "valence_edge": {"note": "It isn't well defined, since the dopant spreads its weight over levels that lie well apart.", "split_in_the_minority_spin_between": [{"shift_eV": -0.424, "weight_percent": 13}, {"shift_eV": 0.004, "weight_percent": 64}, {"shift_eV": 0.74, "weight_percent": 18}]}, "gap_between_the_cell's_filled_and_empty_bands_at_the_k_points_run_eV": 0.169, "impurity_bands_in_the_gap": [{"spin": "minority", "mean_eV": 0.32, "range_eV": [-0.28, 0.74], "filled_percent": 100, "on_the_dopant_percent": 18, "on_its_neighbours_percent": 27, "can_hold_electrons": 1}, {"spin": "majority", "mean_eV": 1.1, "range_eV": [0.65, 1.43], "filled_percent": 100, "on_the_dopant_percent": 35, "on_its_neighbours_percent": 35, "can_hold_electrons": 1}], "dopant's_own_levels": [{"shell": "p", "lies": "in the gap", "spin": "majority", "mean_eV": 1.1, "range_eV": [0.65, 1.43], "filled_percent": 100, "on_the_dopant_percent": 35}], "energies_looked_at_eV": [-0.9, 5.6]}, "LAK, a meta-GGA made for gaps and bonding": {"k_mesh": "6×6×6, through Γ", "spin": "It was started with a moment, and the array's moments are all parallel. An edge's level is the two spins' mean.", "outcome": "It gives no free carriers.", "moment_bohr_magnetons": {"cell": 1.0, "in_the_dopant's_sphere": 0.23, "in_its_neighbours'": 0.29}, "undoped_gap_eV": 2.132, "conduction_edge": {"shift_eV": 0.115, "weight_kept_percent": 86, "on_the_dopant_percent": 5.8, "split_in_the_majority_spin_between": [{"shift_eV": -0.89, "weight_percent": 9}, {"shift_eV": 0.178, "weight_percent": 86}], "minority_spin_over_majority_eV": -0.126}, "valence_edge": {"note": "It isn't well defined, since the dopant spreads its weight over levels that lie well apart.", "split_in_the_minority_spin_between": [{"shift_eV": -0.398, "weight_percent": 14}, {"shift_eV": -0.008, "weight_percent": 64}, {"shift_eV": 0.726, "weight_percent": 17}]}, "gap_between_the_cell's_filled_and_empty_bands_at_the_k_points_run_eV": 0.346, "impurity_bands_in_the_gap": [{"spin": "minority", "mean_eV": 0.33, "range_eV": [-0.29, 0.73], "filled_percent": 100, "on_the_dopant_percent": 22, "on_its_neighbours_percent": 27, "can_hold_electrons": 1}, {"spin": "majority", "mean_eV": 1.13, "range_eV": [0.69, 1.45], "filled_percent": 100, "on_the_dopant_percent": 36, "on_its_neighbours_percent": 35, "can_hold_electrons": 1}], "dopant's_own_levels": [{"shell": "p", "lies": "in the gap", "spin": "majority", "mean_eV": 1.14, "range_eV": [0.69, 1.45], "filled_percent": 100, "on_the_dopant_percent": 36}], "energies_looked_at_eV": [-0.9, 5.7]}, "agreement": "The methods agree on the number of free carriers."}, "run_times": ["PBEsol relaxation of a doped cell in VASP, 6 runs (64 atoms): 199 to 392 s each on 8 vCPUs (AMD EPYC).", "r²SCAN relaxation of a doped cell in VASP, 3 runs (54 to 64 atoms): 513 to 994 s each on 16 vCPUs (AMD EPYC).", "r²SCAN relaxation of a doped cell in VASP (64 atoms): 1,642 s on 32 vCPUs (AMD EPYC).", "r²SCAN relaxation of a doped cell in VASP (54 atoms): 798 s on 8 vCPUs (AMD EPYC).", "r²SCAN stress of the doped cell in VASP (54 atoms): 863 s on 32 vCPUs (AMD EPYC).", "r²SCAN stress of the undoped cell in VASP (54 atoms): 946 s on 16 vCPUs (AMD EPYC).", "r²SCAN bands of the doped cell in VASP (54 atoms): 660 s on 32 vCPUs (Intel Xeon).", "r²SCAN bands of the undoped cell in VASP (54 atoms): 290 s on 32 vCPUs (AMD EPYC).", "TASK bands of the doped cell in VASP (54 atoms): 526 s on 32 vCPUs (AMD EPYC).", "TASK bands of the undoped cell in VASP (54 atoms): 281 s on 32 vCPUs (AMD EPYC).", "LAK bands of the doped cell in VASP (54 atoms): 877 s on 32 vCPUs (AMD EPYC).", "LAK bands of the undoped cell in VASP (54 atoms): 185 s on 32 vCPUs (AMD EPYC).", "HSE06 bands of the doped cell in VASP (54 atoms): 1,447 s on 32 vCPUs (Intel Xeon).", "HSE06 bands of the undoped cell in VASP (54 atoms): 995 s on 32 vCPUs (AMD EPYC)."]}